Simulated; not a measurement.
{"material": "amorphous Ge₅₀Si₁₁Te₃₉", "nominal_atomic_percent": {"Ge": 50.0, "Si": 11.0, "Te": 39.0}, "how_its_cells_were_made": "A learned potential (a NEP) cooled 6 melts of about 100 atoms (starting temperature 1200 K) at 0.7 K/ps, under 0.3 GPa, and another, PET-MAD, annealed them. VASP, in r²SCAN+rVV10 without spin, then relaxed each glass's atoms and volume at 0 K. The melts were cooled under a load, which was chosen to bring six trial glasses near their measured densities. So fast a quench leaves more disorder than a real glass has, and the composition may really crystallise or unmix.", "cell": "Number 5 of 6. One cell's values scatter about the glass's.", "atoms_in_the_cell": {"Ge": 50, "Si": 11, "Te": 39}, "structure": {"method": "A learned potential's quench, last relaxed in r²SCAN+rVV10 by our DFT code.", "cubic_cell_side_angstrom": 14.205, "positions_angstrom": {"Ge": [[10.88, 9.66, 11.58], [7.71, 2.11, 2.2], [2.95, 6.89, 12.19], [6.98, 8.77, 1.63], [12.0, 7.7, 1.8], [6.81, 13.93, 1.77], [6.53, 6.67, 2.98], [8.9, 2.73, 0.12], [2.46, 10.11, 6.43], [1.33, 13.85, 4.8], [12.37, 6.03, 11.99], [9.91, 6.07, 11.76], [13.19, 10.5, 4.76], [3.25, 3.69, 3.86], [8.51, 4.32, 10.7], [6.54, 5.79, 13.53], [8.82, 6.69, 13.85], [6.72, 7.82, 10.21], [10.35, 2.93, 9.73], [8.98, 3.25, 4.07], [1.31, 6.32, 14.04], [14.01, 11.97, 12.02], [14.18, 9.53, 12.5], [2.47, 1.86, 7.28], [12.44, 1.7, 6.36], [8.71, 5.64, 3.42], [4.68, 12.11, 2.44], [0.11, 13.8, 9.04], [3.81, 13.65, 4.47], [10.52, 13.66, 11.33], [7.6, 11.26, 13.39], [4.67, 4.47, 9.28], [6.95, 5.58, 9.11], [2.44, 4.2, 7.98], [12.46, 12.43, 10.13], [5.16, 2.17, 12.55], [2.32, 12.59, 12.29], [8.52, 2.9, 6.52], [7.25, 3.59, 12.66], [11.03, 3.78, 0.79], [10.88, 3.39, 7.34], [13.23, 7.61, 13.73], [11.26, 2.74, 3.03], [6.1, 8.07, 5.09], [9.19, 0.42, 13.36], [5.38, 7.57, 12.35], [13.49, 6.65, 9.71], [10.24, 5.99, 1.53], [7.42, 12.96, 7.56], [0.69, 11.81, 3.53]], "Si": [[5.3, 5.44, 1.34], [0.57, 12.09, 1.13], [3.46, 0.71, 9.13], [0.4, 0.62, 6.85], [13.64, 5.16, 5.17], [7.7, 5.21, 6.79], [6.01, 9.61, 8.76], [13.16, 2.99, 4.49], [12.63, 3.96, 13.16], [3.82, 12.66, 8.67], [11.09, 14.09, 5.36]], "Te": [[4.88, 12.14, 6.4], [4.5, 1.8, 5.55], [12.22, 2.12, 11.47], [6.85, 10.63, 3.47], [8.02, 10.3, 7.39], [9.26, 9.22, 0.19], [1.62, 9.91, 0.34], [5.35, 11.53, 10.34], [2.12, 13.94, 0.45], [5.44, 5.22, 5.64], [11.21, 9.77, 3.24], [3.04, 6.4, 1.9], [5.15, 2.9, 1.67], [6.55, 14.09, 13.17], [8.56, 13.79, 5.2], [2.82, 10.24, 3.58], [1.4, 8.27, 10.58], [12.01, 12.04, 6.52], [8.98, 11.49, 11.02], [4.03, 8.29, 7.87], [1.55, 11.59, 8.85], [9.43, 7.95, 10.0], [11.86, 5.85, 6.79], [11.67, 0.13, 2.91], [5.62, 1.91, 9.68], [0.78, 3.71, 14.02], [3.41, 4.42, 11.57], [5.1, 9.48, 14.14], [0.33, 4.14, 9.44], [1.73, 0.81, 10.98], [8.78, 7.31, 5.55], [12.57, 12.42, 14.15], [1.91, 5.61, 5.82], [9.12, 12.72, 1.07], [9.4, 0.56, 9.18], [0.1, 8.74, 6.28], [13.96, 6.42, 3.0], [0.97, 1.9, 3.29], [12.41, 9.83, 9.33]]}}, "density": {"method": "The volume that VASP's r²SCAN+rVV10 gave after the learned potential's quench.", "known_error": "It was about 4% under the measured density in 32 chalcogenide glasses and films.", "g_per_cm3": 5.17}, "thermal_conductivity": {"method": "Calculated by the harmonic theory of Allen and Feldman, in r²SCAN+rVV10 without spin, by our plane-wave PAW DFT code. That relaxed the cell's atoms again at its volume, to 0.003 eV/Å, and found its force constants by perturbation theory, at 300 eV and Γ. They were interpolated to 4×4×4 wavevectors, with the long-ranged forces of the Born charges. A mode's diffusivity sums its couplings to the others by the heat flux, and we gave that sum's delta function a Gaussian's standard deviation of 0.42 meV, which is four spacings of the lower half of the modes. The modes have Bose–Einstein statistics, and the structure is frozen at every temperature. Anharmonicity, the long free paths of sound waves, any electrons' heat and a film's interfaces are left out.", "known_error": "It usually reads low, and it failed its check on changes. For about 35 chalcogenide glasses and films at room temperature, it gave a median of about 0.75 of the measured value, and 0.6 to 1.15 for eight in ten. Most bulk selenides read about 0.7, as did Ge₂Sb₂Te₅, the best-measured film, while one laboratory's films and two Te-rich glasses mostly read high. It followed the changes among bulk Ge–Ga–Se glasses, but among like tellurides it did worse than assuming none. Other temperatures are unchecked, and many such glasses soften or crystallise below 600 K.", "at_300_k_w_per_m_k": 0.188, "along_x_y_and_z_at_300_k_w_per_m_k": [0.187, 0.186, 0.192], "by_temperature_w_per_m_k": {"100 K": 0.17, "150 K": 0.181, "200 K": 0.185, "250 K": 0.187, "300 K": 0.188, "400 K": 0.19, "500 K": 0.19, "600 K": 0.19}}, "dielectric_response": {"method": "Perturbation theory in r²SCAN+rVV10 by our DFT code, on one shifted k-point, with the ions' part from the harmonic modes at Γ. One soft mode can dominate that part in a cell.", "known_error": "These weren't checked against measurements, and defect levels in a quenched cell's gap can inflate them. In 99 chalcogenide cells the electronic constant was a median 6% above that of a method in VASP, and the static one 9%. In this cell, the program warned that the k-points may be too few for this response.", "electronic_dielectric_constant": 20.7, "static_dielectric_constant": 31.9, "mean_born_charges_e": {"Ge": 1.13, "Si": 1.43, "Te": -1.85}}, "run_times": ["r²SCAN+rVV10 relaxation, perturbation theory with a field and Allen–Feldman sums in our DFT code (100 atoms): 873 s on 16 vCPUs (AMD EPYC)."]}